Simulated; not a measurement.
{"formula": "YTa3N6", "space_group": "P2_1/m", "property": "pair of antisites", "of": {"defect": "Ta and Y on each other's sites", "charge": 0}, "method": {"name": "r²SCAN supercell, relaxed in a fixed cell", "program": "dft", "known_error": "It wasn't checked against measurement; in our tests larger cells changed it by up to 0.52 eV, and may change it by more where the two atoms aren't neighbours or leave their sites."}, "notes": ["Two nearby atoms of unlike elements, from among Ta and Y, were exchanged in a supercell of 80 atoms that repeats every 10.3 Å, and all atoms were relaxed in the fixed cell.", "Only the neutral defect was calculated, though in a crystal with a gap a charged one may cost less.", "An element's sites are numbered in the order in which the structure lists them.", "The values leave out spin–orbit coupling."], "structure": {"cell": {"a": 8.531, "b": 3.151, "c": 8.862, "beta": 107.64}, "sites": [["Y", "2e", 0.0761, 0.25, 0.1959], ["Ta", "2e", 0.1641, 0.25, 0.5853], ["Ta", "2e", 0.4849, 0.25, 0.3273], ["Ta", "2e", 0.6807, 0.25, 0.0098], ["N", "2e", 0.1389, 0.25, 0.9496], ["N", "2e", 0.3866, 0.25, 0.5332], ["N", "2e", 0.4719, 0.25, 0.0956], ["N", "2e", 0.6928, 0.25, 0.767], ["N", "2e", 0.7542, 0.25, 0.2732], ["N", "2e", 0.9259, 0.25, 0.5918]], "relaxed_in": "r²SCAN", "starting_structure": "a calculated one from the Alexandria database"}, "values": {"energy_to_exchange_two_nearby_atoms_eV": 1.44}, "ground_state": {"method": "r²SCAN", "program": "dft", "energy_above_hull_meV_per_atom": 58, "magnetic_order": "none"}, "notes_on_the_results": {"notes": ["The cheapest pair is Ta2–Y (3.33 Å), whose exchange takes 1.44 eV.", "The mean distance to the atoms that were nearest to each site goes from 2.13 to 2.31 Å with Y on Ta2's site (6 N) and from 2.45 to 2.33 Å with Ta on Y's site (7 N, which end at 1.89 to 2.96 Å). Those atoms are each site's nearest before the swap, and needn't be so afterwards. The distances that shorten by 0.4 Å or more, to under 3.6 Å, are 1 N–Ta from 2.40 to 1.89 Å and 2 N–N from 3.66 to 3.11 Å.", "The crystal's gap in r²SCAN is 0.84 eV, and the swap leaves no level deep in it, and no free electrons or holes.", "A learned potential (PET-OMat) gave DFT its first guesses, and found no other low minimum by pushing the atoms around this pair, leaving aside any in which it goes back. Also relaxed: Ta3–Y (3.52 Å), 0.39 eV higher; Ta3–Y (3.27 Å), 0.43 eV higher; Ta1–Y (3.58 Å), 0.46 eV higher; Ta1–Y (3.30 Å), 0.71 eV higher.", "The remaining notes are on the crystal's structure and ground state.", "At its size, the gap in r²SCAN is typically 20 to 40% too narrow, by our tests, and can be under half the real one."]}, "run_times": {"this_property": ["The learned potential PET-OMat, relaxations of a supercell with an antisite pair (80 atoms, 5 defect positions): 45 s on 16 vCPUs (AMD EPYC).", "r²SCAN relaxation in a fixed cell, 6 runs (80 atoms, 16 k-points): from 43 s (7 steps) to 97 s (10 steps) on 16 vCPUs (AMD EPYC), summing to 6.8 min.", "r²SCAN single point, 11 runs (80 atoms): from 40 s to 79 s (both of those: 16 k-points, spin-polarised) on 16 vCPUs (AMD EPYC), summing to 9.8 min.", "r²SCAN single point, 2 runs (20 atoms): 12 s (64 k-points) and 13 s (180 k-points) on 4 vCPUs.", "Together these used 4.7 vCPU-hours.", "Its runs, timed or not, include those on the perfect crystal."]}}